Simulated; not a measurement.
{"formula": "La2Pt3Zn4In", "space_group": "P-4m2", "property": "electric field gradients and quadrupole couplings", "method": {"name": "r²SCAN", "program": "dft", "known_error": "These runs use's own PAW data, which differ from the ground state's."}, "notes": ["The gradients are for atoms at rest. Vzz is the tensor's principal value of largest size. A coupling is the size of eQVzz/h, for the isotope's tabulated quadrupole moment Q (Stone, IAEA, INDC(NDS)-0833, 2021). A site's number counts its element's sites in the structure's order.", "Spin–orbit coupling is left out, which can move the gradients at and beside Pt and In. In our tests it moved some heavy elements' by next to nothing, and Bi's in Bi₂Se₃ by over half."], "caution": "Some of these results are doubtful; see the notes after them.", "values": {"sites": {"La": {"Vzz_1e21_V_per_m2": 5.5, "asymmetry": 0.06, "isotope": "139La", "quadrupole_coupling_size_MHz": 27.4, "highest_NQR_line_MHz": 5.87}, "Pt1": {"Vzz_1e21_V_per_m2": -10.1, "asymmetry": 0.0, "Vzz_axis": "along c"}, "Pt2": {"Vzz_1e21_V_per_m2": -18.4, "asymmetry": 0.08, "Vzz_axis": "along c (towards a neighbouring Zn)"}, "Zn1": {"Vzz_1e21_V_per_m2": -1.24, "asymmetry": 0.0, "isotope": "67Zn", "quadrupole_coupling_size_MHz": 3.65, "highest_NQR_line_MHz": 1.1}, "Zn2": {"Vzz_1e21_V_per_m2": -0.53, "asymmetry": 0.0, "isotope": "67Zn", "quadrupole_coupling_size_MHz": 1.58, "highest_NQR_line_MHz": 0.473}, "Zn3": {"Vzz_1e21_V_per_m2": -4.05, "asymmetry": 0.92, "isotope": "67Zn", "quadrupole_coupling_size_MHz": 12.0, "highest_NQR_line_MHz": 3.2}, "In": {"Vzz_1e21_V_per_m2": -5.62, "asymmetry": 0.0, "isotope": "115In", "quadrupole_coupling_size_MHz": 105, "highest_NQR_line_MHz": 17.5}}}, "structure": {"cell": {"a": 4.183, "c": 11.4}, "sites": [["La", "2g", 0, 0.5, 0.2611], ["Pt", "1a", 0, 0, 0], ["Pt", "2g", 0, 0.5, 0.6342], ["Zn", "1c", 0.5, 0.5, 0.5], ["Zn", "1d", 0, 0, 0.5], ["Zn", "2g", 0, 0.5, 0.8574], ["In", "1b", 0.5, 0.5, 0]], "relaxed_in": "r²SCAN", "starting_structure": "a calculated one from the Alexandria database"}, "ground_state": {"method": "r²SCAN", "program": "dft", "energy_above_hull_meV_per_atom": 64, "magnetic_order": "none"}, "notes_on_the_results": {"notes": ["By Löwdin's projections in the DFT code, Pt1's d orbitals hold 9.20 electrons, and dxy + dx²−y² − (dxz + dyz)/2 − dz² is −0.05, with z along the axis of Vzz; Pt2's d orbitals hold 9.23 electrons, and dxy + dx²−y² − (dxz + dyz)/2 − dz² is −0.02, with z along the axis of Vzz. These counts move charge from anions to cations, so they compare only between sites with like neighbours, and to about 0.03 electron. A positive imbalance makes Vzz more positive, but uneven p orbitals, which aren't counted, often outweigh it.", "The gradient at Pt1 and Pt2 is what is left of large parts that cancel.", "At La, Zn1, Zn2, Zn3 and In, a coarser mesh of k-points may change the gradient by up to a quarter, or by 0.04 × 10²¹ V/m² where it is small.", "We haven't compared a gradient at Pt1 and Pt2 with measurement, so the known error doesn't cover it.", "Where the asymmetry is near 1, Vzz's sign and axis say little."]}, "run_times": {"this_property": ["r²SCAN single point with electric field gradients (10 atoms, 1,960 k-points): 2.0 min on 4 vCPUs (Intel Xeon).", "r²SCAN single point with electric field gradients on a coarser k-mesh as a check (10 atoms, 968 k-points): 92 s on 4 vCPUs (Intel Xeon).", "r²SCAN single point (10 atoms, 432 k-points): 58 s on 4 vCPUs (AMD EPYC).", "Together these used 18 vCPU-minutes."]}}